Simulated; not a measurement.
{"formula": "Zn2SnSe4", "space_group": "I-4", "property": "point defect", "of": {"defect": "Se on Zn's site", "site": ["Zn", "2c", 0, 0.5, 0.25]}, "method": {"name": "HSE06 supercell at one k-point, with the atoms held where r²SCAN+rVV10 left them after a search in PBEsol, and corrected for its size", "program": "VASP 6.6.1, with our DFT code for the band gap and the permittivities, and pydefect 0.10.1 for the correction"}, "notes": ["Charges from +4 to −2 were calculated, in a supercell of 56 atoms whose images lie 11.2 Å apart. There, at one mean-value k-point, away from Γ, VASP relaxed 25 defect structures with PBEsol, and then, with r²SCAN+rVV10, the best at each charge that the defect held. A relaxation stops, often at its first step in the second functional, once it is predicted to gain under 4 meV more in the first or 8 meV in the second, and that gain is counted. One that runs out of steps may have up to 50 meV left. The size correction (after Kumagai and Oba) uses a static permittivity of 10.3 to 10.5 by axis. Of two sites it is on the one that is lowest at a charge of +4, by 0.10 eV in PBEsol. Its other charges were started only there, and on another site its levels may differ.", "Only the nearest neighbours are listed, so longer bonds may be left out.", "The remaining notes are on the crystal's structure and ground state.", "The gap in r²SCAN+rVV10 is typically 20 to 30% too narrow, by our tests.", "With spin–orbit coupling a gap in r²SCAN+rVV10 is usually too narrow, so it needn't be nearer the real one than the gap without."], "caution": "Some of these results are doubtful; see the notes after them.", "structure": {"cell": {"a": 5.586, "c": 11.244}, "sites": [["Zn", "2a", 0, 0, 0], ["Zn", "2c", 0, 0.5, 0.25], ["Sn", "2b", 0, 0, 0.5], ["Se", "8g", 0.2277, 0.2586, 0.8634]], "relaxed_in": "r²SCAN+rVV10", "starting_structure": "a calculated one from the Alexandria database"}, "values": {"host_band_gap_eV": 1.77, "stable_charges": [2, 1, 0, -1, -2], "transition_levels": [{"charges": "+2/+1", "above_valence_band_eV": 0.21, "below_conduction_band_eV": 1.56}, {"charges": "+1/0", "above_valence_band_eV": 0.57, "below_conduction_band_eV": 1.2}, {"charges": "0/-1", "above_valence_band_eV": 1.56, "below_conduction_band_eV": 0.21}, {"charges": "-1/-2", "above_valence_band_eV": 1.61, "below_conduction_band_eV": 0.16}]}, "ground_state": {"method": "r²SCAN+rVV10", "program": "our DFT code", "energy_above_hull_meV_per_atom": 27, "magnetic_order": "none"}, "notes_on_the_results": {"notes": ["VASP then ran HSE06 on five of the defect's structures and on the perfect cell, with the atoms held. Those are the states that were stable in r²SCAN or might become so, and the hybrid hasn't tested any other charge. The valence-band top is the perfect cell's highest level, moved by r²SCAN's step from its k-point to the true top, and the gap of 1.8 eV is HSE06's by our DFT code. These values leave out spin–orbit coupling, which narrows the ground state's gap by 0.11 eV.", "As the Fermi level rises through the gap, the defect's charge goes from +2 to +1, then 0, then −1, then −2. (+2/+1) lies 0.21 eV above the valence-band top and 1.56 eV below the conduction-band bottom. (+1/0) lies 0.57 eV above the valence-band top and 1.20 eV below the conduction-band bottom. (0/−1) lies 1.56 eV above the valence-band top and 0.21 eV below the conduction-band bottom. (−1/−2) lies 1.61 eV above the valence-band top and 0.16 eV below the conduction-band bottom.", "Counting from the valence-band top, the study from r²SCAN+rVV10's energies, in the same gap, has (+2/+1) at 0.21 eV; (+1/0) at 0.63 eV; (0/−1) at 1.40 eV; (−1/−2) at 1.57 eV.", "At a charge of +2, it has 4 Se at 2.52 to 2.71 Å, where Zn had 4 Se at 2.45 Å. At a charge of +1, with one unpaired electron and 82% of the atoms' spin on two Se, it has 3 Se at 2.52 to 2.66 Å, where Zn had 4 Se at 2.45 Å (of which 1 Se is now 3.10 Å away), and lies 0.6 Å off the site. At a charge of 0, it has 3 Se at 2.51 to 2.65 Å, where Zn had 4 Se at 2.45 Å (of which 1 Se is now 3.41 Å away), and lies 0.8 Å off the site. At a charge of −1, with one unpaired electron and 78% of the atoms' spin on two Se, it has 3 Se at 2.58 to 3.00 Å and 1 Sn at 2.87 Å, where Zn had 4 Se at 2.45 Å (of which 1 Se is now 3.35 Å away), and lies 1.1 Å off the site. At a charge of −2, it has 2 Se at 2.62 to 2.67 Å, 1 Sn at 2.66 Å and 1 Zn at 3.13 Å, where Zn had 4 Se at 2.45 Å (of which 2 Se are now 3.29 to 3.36 Å away), and lies 1.3 Å off the site, and one Se atom has moved 0.8 Å away from the defect's site.", "That near the valence-band top, and at so high a charge, (+2/+1) may not lie in the gap at all, given the error of the correction for the cell's size. That near the conduction-band bottom, and at so high a charge, (−1/−2) may not lie in the gap at all, given the error of the correction for the cell's size.", "The charge −1 is stable by only 0.03 eV, which is within this method's error, so it may not be stable at all.", "Another form of this crystal is 2 meV per atom lower, so this one may be unstable to a distortion that this supercell can't hold."], "on_the_method": {"known_error": "This sort of defect wasn't checked systematically, but donors' levels deeper than 0.1 eV were 0.3 eV from measured ones on average, and anion vacancies' 0.5 eV."}}, "run_times": {"this_property": ["Our DFT code, r²SCAN single point, 2 runs (7 atoms): 6 s (4×4×4 k-mesh) and 11 s (245 k-points) on 4 vCPUs (AMD EPYC).", "Our DFT code, r²SCAN single point with band energies, 3 runs (7 atoms): from 7 s (4×4×4 k-mesh, bands at 3 k-points) to 11 s (4×4×4 k-mesh, bands at 49 k-points) on 4 vCPUs (AMD EPYC), summing to 26 s.", "Our DFT code, HSE06 single point with band energies (7 atoms, 5×5×5 k-mesh, bands at 2 k-points): 86 s on 16 vCPUs (AMD EPYC).", "Our DFT code, r²SCAN DFPT Γ-point phonons, permittivity and Born charges with their ground state (7 atoms, 128 k-points, further k-points of its own for the field's response): 49 s on 16 vCPUs (AMD EPYC).", "pydefect, finite-size charge corrections, 28 runs: 2 to 3 s each on 4 vCPUs (AMD EPYC), summing to 63 s.", "Its runs, timed or not, include those on the perfect crystal, and the semilocal search for the defect's structures."]}}